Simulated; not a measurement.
{"formula": "C12H8N2O4S3", "space_group": "P2_12_12", "property": "relaxed structure and formation energy", "method": {"name": "r²SCAN+rVV10", "program": "dft", "known_error": "On molecular and organic crystals with hydrogen in our tests, none with a Hubbard U, it put 14 formation energies 0.1 eV per atom below their measured enthalpies, and made volumes 5% too small, on average. Its competing phases and elements may have used any of our builds. Put on one zero, their energies agreed within 0.13 meV per atom in nine of ten, but about one magnetic run in fifty ended in another state."}, "notes": ["The hull is built from a list of measured and predicted phases of these elements, in the same method. Most of those were relaxed by a learned potential and then loosely by DFT, which in a few left the potential's cell as it was.", "The formation energy leaves out zero-point energy, which matters with so much hydrogen.", "The cohesive energy is relative to free atoms, and not to free molecules.", "An organic compound can lie far above the hull and still keep, since its bonds change only over high barriers.", "The groups are judged by their atoms' distances, and leave out bonds to metals.", "A label such as C1 counts that element's sites, in the structure's order.", "The formation energy is relative to graphite, H₂ molecules, O₂ molecules, N₂ molecules and orthorhombic S₈.", "Our list of phases has no other structure of this formula, so none was compared.", "In a crystal of molecules, the gap in r²SCAN+rVV10 was typically 35 to 45% narrower than by G₀W₀ in our tests."], "values": {"formation_energy_eV_per_atom": -0.029, "energy_above_hull_meV_per_atom": 447, "cohesive_energy_eV_per_atom": 4.91, "band_gap_eV": 2.24, "gap_is_direct": false, "least_direct_gap_eV": 2.26, "density_g_per_cm3": 1.75, "volume_Å3_per_atom": 11.13, "magnetic_order": "none", "covalent_groups_of_non_metals_per_formula_unit": {"C12H8N2O4S3": 1}, "dimensions_of_bonding": 0, "is_polar": false, "nearest_neighbours_Å": {"C–H": 1.08, "O–N": 1.23, "C–C": 1.38, "C–S": 1.78, "S–S": 2.07}, "neighbours": {"C1, C2, C4 and C6": "1 H at 1.08 Å and 2 C at 1.38 to 1.39 Å (C–C–C 119 to 121°)", "C3": "2 C at 1.39 and 1.41 Å (117° apart) and 1 S at 1.78 Å", "C5": "2 C at 1.39 and 1.41 Å and 1 N at 1.44 Å", "H1, H2, H3 and H4": "1 C at 1.08 Å", "O1 and O2": "1 N at 1.23 to 1.24 Å", "N": "2 O at 1.23 and 1.24 Å (123° apart) and 1 C at 1.44 Å", "S1": "2 S at 2.07 Å (112° apart)", "S2": "1 C at 1.78 Å and 1 S at 2.07 Å (C–S–S 104°)"}, "lowest_mixture_of_other_formulas": [{"formula": "(NH4)2SO4", "space_group": "Pna2_1", "share_of_atoms": 0.517, "formation_energy_eV_per_atom": -0.92, "structure_is_from": "the Materials Project"}, {"formula": "C", "share_of_atoms": 0.414}, {"formula": "S", "share_of_atoms": 0.069}], "energy_above_that_mixture_meV_per_atom": 447}, "structure": {"cell": {"a": 11.942, "b": 13.364, "c": 4.045}, "sites": [["C", "4c", 0.1064, 0.3971, 0.2496], ["C", "4c", 0.1536, 0.4709, 0.449], ["C", "4c", 0.1686, 0.8838, 0.5366], ["C", "4c", 0.1707, 0.3161, 0.1578], ["C", "4c", 0.2189, 0.8091, 0.7337], ["C", "4c", 0.2356, 0.9651, 0.4502], ["H", "4c", 0.0206, 0.4018, 0.165], ["H", "4c", 0.1045, 0.5346, 0.5289], ["H", "4c", 0.1374, 0.2575, 0.0013], ["H", "4c", 0.2016, 0.0236, 0.2949], ["O", "4c", 0.0615, 0.7115, 0.713], ["O", "4c", 0.1977, 0.662, 0.0261], ["N", "4c", 0.1563, 0.7222, 0.8316], ["S", "2a", 0, 0, 0.1221], ["S", "4c", 0.0266, 0.8741, 0.4101]], "relaxed_in": "r²SCAN+rVV10", "before_relaxation": {"source": "a measured one from the Crystallography Open Database", "space_group": "P2_12_12", "cell": {"a": 12.088, "b": 13.62, "c": 4.115}, "sites": [["C", "4c", 0.1121, 0.397, 0.2534], ["C", "4c", 0.1579, 0.4703, 0.441], ["C", "4c", 0.1667, 0.8856, 0.5435], ["C", "4c", 0.1749, 0.3183, 0.1667], ["C", "4c", 0.2154, 0.8124, 0.7313], ["C", "4c", 0.233, 0.9656, 0.4589], ["H", "4c", 0.0372, 0.4013, 0.1851], ["H", "4c", 0.1139, 0.525, 0.5025], ["H", "4c", 0.1441, 0.2675, 0.037], ["H", "4c", 0.2029, 0.0172, 0.3315], ["O", "4c", 0.0601, 0.7139, 0.7172], ["O", "4c", 0.1958, 0.6666, 0.019], ["N", "4c", 0.1538, 0.7256, 0.8302], ["S", "2a", 0, 0, 0.1325], ["S", "4c", 0.0246, 0.8777, 0.4175]]}}, "measured": ["Measured at 150 K: a = 12.088 Å, b = 13.620 Å and c = 4.115 Å (Cox and Wardell, Acta Crystallographica C, 1997; COD 2005847). The relaxed volume is 4.7% smaller. In the measured cell, the relaxed fractional coordinates put every atom but H within 0.08 Å of its measured place, and every H within 0.22 Å. A measured place of H is often rough, above all where it was found with X-rays, which hardly see H and put it too near the atom that it is bonded to."], "notes_on_the_results": {"notes": ["DFT reaches this structure both by itself and after a learned potential has taken the relaxation's first steps. No distortion of lower symmetry was looked for, except any that an order of spins or orbitals brings, so the crystal may be unstable against one.", "The strongest bonds, judged by their lengths, form separate C₁₂H₈O₄N₂S₃ groups, and the shortest contact between those is H–H at 2.26 Å. Between atoms other than H it is C–O at 3.10 Å.", "No moments survive from a start with parallel spins.", "The band gap is indirect, from Γ to the zone-boundary point k = (0.5, 0.5, 0.5). The least direct gap lies at a point near k = (0.24, 0.11, 0.5). Here k is in the reciprocal axes of the conventional cell."]}, "run_times": {"relaxation_and_ground_state": ["The learned potential PET-MAD, first guess at the structure, which DFT may not use (58 atoms): 38 s on 4 vCPUs (AMD EPYC).", "r²SCAN+rVV10 single point, 2 runs (58 atoms, 12 k-points, spin-polarised): 11 to 12 s each on 16 vCPUs.", "r²SCAN+rVV10 relaxation, 4 runs (58 atoms): from 8 s (20 k-points, 2 steps) to 47 s (12 k-points, 14 steps) on 16 vCPUs, summing to 1.9 min.", "r²SCAN+rVV10 single point with band energies, 3 runs (58 atoms, 20 k-points): from 8 s (bands at 10 k-points) to 55 s (bands at 62 k-points) on 16 vCPUs, summing to 1.9 min.", "Together these used 69 vCPU-minutes."]}}